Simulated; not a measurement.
{"fragment": "SiFI3", "formula": "SiFI3", "face": "tetragonal MoSi₂(112)", "about": "Part of a network of reactions for the thermal atomic layer deposition of MoSi2 on itself. The slab was cut from the crystal at rev-vdW-DF2's lattice (a = 3.215, c = 7.867 Å), and is 8.3 Å thick, with its lowest 57% of atoms held and Si outermost. In rev-vdW-DF2 it had the lowest surface energy of 19 endings of 9 low-index faces that aren't polar, each in its smallest cell, at chemical potentials midway between those of the film's equilibria with its two neighbouring solids. In rev-vdW-DF2's tests of this slab with Cl, CO and an adatom, a finer k-mesh than the energies' moved an energy of adsorption by up to 0.02 eV (1.8%), a wider cell (where the site was the same) by 0.03 eV (2.3%), and more held layers by 0.09 eV (7.4%), where the percentages are of those energies' mean size. Its outer atoms shift off their symmetric places, in patterns that lie within 0.02 eV a cell of one another. The film is taken to be this form of the crystal, though it may grow in another, or be amorphous.", "method": "Plane-wave PAW DFT. rev-vdW-DF2 made the structures and vibrations, from starts that learned potentials proposed, and r²SCAN+rVV10, optB88-vdW and RPBE are single points on those structures. optB88-vdW is close kin to rev-vdW-DF2, so their agreement shows little, and RPBE has no dispersion, so it binds large fragments too weakly. A star marks what is adsorbed. Each fragment is alone in its cell on a clean face, where a film that grows is crowded and rough. Energies are electronic, with no zero-point energy unless they say so. The slab is Mo24Si60, with its lowest 48 atoms held, in a cell of 1.24 nm² by 27.5 Å, with a dipole correction. Its k-mesh is 2×2 shifted for structures and 3×3 for energies, which are extrapolated from a Gaussian smearing of 0.2 eV. Each energy had a search for lower electronic states. rev-vdW-DF2's also tested for a magnet, and the other methods have spin only where it found one. Free molecules and solids were relaxed in rev-vdW-DF2 too, in cells and meshes of their own, and each method has one cutoff for them and the slab. Atoms count as bonded within 1.22 times the sum of their covalent radii plus 0.1 Å, and hollows of different stacking aren't told apart. Wavenumbers are with the slab held still, so by the reduced mass the stretch of a bond to one of its atoms is too low, by up to about half where that atom is much the lighter.", "search": "The learned potential PET-MAD relaxed 112 starts, which were made by bringing the free molecule down onto the face, so a form that lies behind a barrier isn't among them. It then tried 96 changes to the lowest. Another learned potential relaxed 144 more starts. DFT relaxed 6 of the proposed structures. Its state came from none of those searches' starts, but from a second search or a saddle's descent.", "known_errors": ["Against 9 binding energies of H, O and small molecules on Ru, Rh and Ir, derived from measurements, the mean absolute error was 0.33 eV (29% of the mean size) in rev-vdW-DF2, 0.49 (43%) in r²SCAN+rVV10, 0.33 (29%) in optB88-vdW and 0.29 (25%) in RPBE. In rev-vdW-DF2, all of them were too strong. RPBE's error is mostly that of NH₃ and two alkanes, which it binds too weakly or not at all. In rev-vdW-DF2, 7 differences between them of over 0.2 eV (0.61 on average) were 25% off, and 100% had the right sign. So rev-vdW-DF2 missed our pass mark (0.2 eV and 25%, with differences under 50% off and 85% right in sign). Trends between faces are barely tested. No measured case had a halogen, a precursor or a large ligand, or was on Mo or a compound.", "A random 75 early fragments were searched again, about three times as hard and from another seed. In rev-vdW-DF2 that found a state over 0.1 eV lower (3% of a mean formation energy) in 6 of them, by at most 0.8 eV. The larger ones among them had had about 50 to 65 starts on PET-MAD, where later ones have 112."], "adsorption_energy_eV": {"reaction": "SiFI3(g) → SiFI3*", "r²SCAN+rVV10": -1.74, "optB88-vdW": -1.94, "RPBE": -0.64, "signs": "agree"}, "formation_energy_eV": {"reaction": "HF(g) + SiH4(g) + 3 HI(g) → SiFI3* + 4 H2(g)", "r²SCAN+rVV10": -5.07, "optB88-vdW": -5.21, "RPBE": -3.45, "signs": "agree"}, "in_rev-vdW-DF2": {"bonded": "I to 1 Si (×3)", "bonds_to_the_slab_Å": {"I3–Si(s)": [2.6], "I4–Si(s)": [2.72], "I5–Si(s)": [2.59]}, "own_bonds_Å": {"F1–Si2": 1.63, "Si2–I3": 3.02, "Si2–I4": 2.76, "Si2–I5": 3.09}, "bader_charge_e": -0.74, "bader_charges_e": {"F1": -0.87, "Si2": 1.23, "I3": -0.38, "I4": -0.34, "I5": -0.38}, "work_function_eV": {"clean": 4.58, "with_it": 4.84}, "largest_move_of_a_slab_atom_Å": 0.11, "wavenumbers_cm-1": "27 29 31 40 45 58 72 80 87 115 120 130 195 238 775", "poses_and_their_eV_above_it_on_the_structures_mesh": [["I to 1 Si (×3)", 0.0], ["no bond to the slab", 1.05], ["no bond to the slab", 1.21], ["no bond to the slab", 1.27], ["no bond to the slab", 1.28]], "structure_Å": "F1 0.00 0.00 4.02; Si2 0.02 0.41 2.44; I3 3.02 0.12 2.66; I4 -0.04 3.15 2.75; I5 -3.04 0.07 2.66; Si(s) 3.22 -0.01 0.07; Si(s) -0.03 3.22 0.04; Si(s) -3.16 -0.01 0.07"}, "run_times": ["a search for a fragment's poses with the learned potential PET-MAD (89 atoms): 812 s on 16 vCPUs (AMD EPYC).", "relaxations with a learned potential, and not DFT (89 atoms): 11 s on one shared H100.", "rev-vdW-DF2 relaxation of a slab, 7 runs (84 to 89 atoms): 23 to 326 s each on 16 vCPUs (AMD EPYC, Intel Xeon).", "rev-vdW-DF2 single point on a slab, with a search for lower electronic states, 3 runs (84 to 89 atoms): 18 to 209 s each on 16 vCPUs (AMD EPYC).", "r²SCAN+rVV10 single point on a slab, with a search for lower electronic states, 2 runs (84 to 89 atoms): 123 to 177 s each on 16 vCPUs (AMD EPYC).", "optB88-vdW single point on a slab, with a search for lower electronic states, 2 runs (84 to 89 atoms): 34 to 47 s each on 16 vCPUs (AMD EPYC).", "RPBE single point on a slab, with a search for lower electronic states, 2 runs (84 to 89 atoms): 23 s each on 16 vCPUs (AMD EPYC).", "rev-vdW-DF2 force constants of an adsorbate by finite differences in the DFT code (89 atoms): 273 s on 16 vCPUs (AMD EPYC)."]}